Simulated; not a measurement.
{"material": "amorphous SrTiO₃", "defect": "interstitial Na", "method": "These results are calculated by density functional theory, in the hybrid HSE06 unless a key names another functional. The film is modelled by 6 periodic cells, with no surface, which were chosen from 8 for a low energy and a wide gap. First the learned potential PET-MAD-S 1.6 quenched them from the melt at about 60 K/ps, with springs to keep hot anions from pairing. r²SCAN then aged each by keeping whichever of over 100 local disturbances lowered it, and r²SCAN+rVV10 relaxed it to zero stress. Plain r²SCAN then relaxed its atoms once more. Each site is a random hollow of a cell. The film only relaxes about the defect, and isn't melted or annealed with it, so an impurity that was there during growth may be bonded otherwise. The search can move the defect by a bond or more, and to another place at each charge. Our plane-wave PAW DFT code relaxed each charge at fixed volume and spin, first in r²SCAN (500 eV) from distorted starts and from the neighbouring charges' structures, and then in HSE06 (450 eV) from the best of those, at Γ. Spin–orbit coupling and zero-point motion are left out. Charged cells have Kumagai and Oba's correction, and vertical levels that of Gake et al., both in our own code, with the film's dielectric constants from perturbation theory in r²SCAN, at Γ in one to three of its cells.", "known_error": "In our tests, mostly on vacancies, H and main-group guests in oxides and nitrides, a site's thermodynamic level in HSE06 moved by 0.05 eV in VASP at the same structures (root mean square), by 0.2 in a cell four times as large, and by 0.2 with 60% more starts, which moved a mean of six sites by 0.1. Most hardly moved, and a few by 1 eV or more. Those starts moved HSE06's vertical levels by 0.4 eV, and formation energies in both HSE06 and r²SCAN by 0.2, apart from two sites in Si₃N₄. Where we compared them, HSE06's gaps of such cells lay from about 1.5 eV under measured ones (SiO₂ and AlN) to about 1 over (Nb₂O₅), so whether a level near an edge is in a real film's gap isn't settled.", "check_against_measurements": "In HSE06, eleven vertical levels in amorphous oxides were 0.9 eV from measured absorption, photoemission and detrapping energies (root mean square), which misses our bar of 0.6, though an absorption also has the attraction that these leave out. The error in a change was 1.2 eV, against 2.1 for predicting none. HSE06's thermodynamic levels in two silicate glasses failed against redox potentials in melts: under 80% of pairs were in order, and changes were worse than predicting none. A melt compensates each charge and these cells don't, and the errors follow the defect's charge, by about 1 eV for each unit.", "definitions": "A level is the Fermi level at which two relaxed charges are equal in energy, whatever barrier lies between them. A vertical level keeps the atoms of its first charge, and has no attraction between electron and hole. Each method's edges are its own highest filled and lowest empty levels of the same cell with nothing added. They can be tail states, and they and the film's own traps can lie on the miscoordinated atoms that a fast quench leaves. U is the level at which a charge gains an electron less that at which it loses one. It is given only at sites where every carrier is on or beside the defect, and the spin on the Na changes in both steps with no bond between anions made or broken, so its mean needn't be the difference of the mean levels. A carrier counts as spread if under about half of it lies in a sphere of 15 atoms' volume. So small a cell can't hold a shallow, hydrogen-like state. A state with no unpaired electron is spin-restricted. Each method has its own state of each charge, which is the lowest that it found, except that one with a spread carrier has to be 0.7 eV lower to count, and one with a carrier trapped elsewhere 0.5 eV. Charges that weren't tried can be lower, as the film itself can trap further carriers. A bond is any contact within 0.45 Å of the covalent radii's sum that no third atom bridges at over 80°. Formation energies have the Fermi level at the method's own valence edge, and exchange atoms with bcc Na. They leave out what the glass itself gained, where undoing the defect shows a gain. If the Na held all the change, its formal valence would be the charge. An atom's spin or share is that in its Voronoi cell.", "charges_tried": ["+1", "0"], "site": "2 of 6", "place_angstrom": [1.29, 9.57, 8.57], "the_host_cells_atoms_by_number_of_bonds_in_r2scan": {"O": {"3": 7, "4": 38, "5": 17, "6": 1}, "Sr": {"6": 3, "7": 11, "8": 7}, "Ti": {"5": 13, "6": 8}}, "structure_before_relaxing_made_from_the_r2scan_host": {"lattice_angstrom": [[11.534, 0.091, -0.098], [0.096, 11.229, 0.126], [-0.103, 0.135, 11.488]], "positions_angstrom": {"O1": [8.38, 7.95, 10.13], "O2": [4.61, 2.37, 6.83], "O3": [7.2, 2.28, 3.67], "O4": [6.76, 10.89, 2.74], "O5": [7.69, 5.24, 9.97], "O6": [11.36, -0.36, 6.58], "O7": [10.7, 9.31, 10.95], "O8": [5.67, 4.85, 3.62], "O9": [4.94, 5.02, 6.46], "O10": [11.54, 4.86, 2.62], "O11": [4.14, 9.87, 1.78], "O12": [8.51, 5.2, 7.33], "O13": [3.15, 4.48, 2.19], "O14": [4.56, 5.57, 9.33], "O15": [10.23, 6.51, 8.68], "O16": [1.41, 1.75, 7.36], "O17": [5.02, 7.64, 6.05], "O18": [3.76, 7.0, 0.78], "O19": [5.46, 4.65, 0.82], "O20": [0.33, 8.1, 3.6], "O21": [6.53, 7.17, 8.21], "O22": [9.81, 6.85, 0.97], "O23": [11.4, 7.83, 6.53], "O24": [1.62, 9.09, 1.48], "O25": [8.96, 10.91, 8.82], "O26": [3.19, 9.41, 5.49], "O27": [11.47, 4.99, 6.57], "O28": [7.62, 8.98, 4.73], "O29": [4.01, 6.8, 3.72], "O30": [1.6, 4.91, 4.54], "O31": [1.08, 2.58, 1.64], "O32": [8.16, 2.4, 9.45], "O33": [10.43, 3.26, 4.6], "O34": [7.47, 1.26, 6.22], "O35": [4.3, 1.91, 1.58], "O36": [8.81, 4.68, 2.22], "O37": [8.95, 0.12, 3.73], "O38": [-1.6, 1.86, 7.68], "O39": [2.69, 11.01, 11.24], "O40": [9.75, 9.31, 2.16], "O41": [7.08, 6.46, 5.16], "O42": [8.62, 1.1, 1.15], "O43": [3.93, 11.09, 7.53], "O44": [9.85, 6.05, 4.87], "O45": [2.6, 3.55, 10.88], "O46": [1.91, 8.58, 10.61], "O47": [6.22, 7.1, 2.01], "O48": [0.29, 2.51, 9.98], "O49": [0.62, 5.16, 0.01], "O50": [7.99, 9.84, 0.37], "O51": [10.23, 3.5, 0.21], "O52": [2.38, 2.31, 4.07], "O53": [5.19, 2.52, 10.67], "O54": [3.86, 8.23, 8.31], "O55": [6.14, 9.72, 6.91], "O56": [5.38, 0.42, 4.87], "O57": [0.51, 10.89, 3.69], "O58": [8.76, 8.02, 7.04], "O59": [0.46, 11.06, 9.52], "O60": [2.68, 6.05, 7.46], "O61": [5.0, 9.24, 10.86], "O62": [0.21, 11.08, 0.99], "O63": [6.3, 0.81, 8.45], "Sr64": [5.18, 9.21, 3.76], "Sr65": [6.05, 3.64, 8.62], "Sr66": [1.92, 0.25, 5.49], "Sr67": [8.41, 7.09, 3.1], "Sr68": [1.54, 6.69, 1.9], "Sr69": [2.83, 1.34, 9.32], "Sr70": [2.33, 0.44, 1.95], "Sr71": [2.2, 6.3, 9.93], "Sr72": [10.47, 1.81, 2.69], "Sr73": [7.65, 3.33, 0.41], "Sr74": [10.14, 9.52, 5.13], "Sr75": [10.64, 9.05, 8.55], "Sr76": [5.95, 6.85, 10.92], "Sr77": [9.91, 0.92, 10.69], "Sr78": [8.11, 4.1, 5.07], "Sr79": [2.45, 3.83, 6.55], "Sr80": [1.92, 7.34, 5.42], "Sr81": [4.8, 2.63, 3.85], "Sr82": [10.02, 4.0, 8.96], "Sr83": [5.58, 0.08, 0.41], "Sr84": [6.84, 9.65, 9.26], "Ti85": [10.31, 6.44, 6.81], "Ti86": [1.03, 10.15, 11.15], "Ti87": [4.27, 9.33, 6.96], "Ti88": [4.43, 6.47, 7.77], "Ti89": [-0.35, 4.73, 4.76], "Ti90": [0.15, 9.56, 2.52], "Ti91": [4.87, 5.97, 2.19], "Ti92": [7.12, 8.12, 6.22], "Ti93": [3.61, 8.89, 0.33], "Ti94": [4.18, 3.4, 11.87], "Ti95": [9.34, 8.48, 0.13], "Ti96": [5.41, 0.78, 6.79], "Ti97": [8.18, 6.44, 8.71], "Ti98": [11.46, 0.96, 7.76], "Ti99": [0.76, 3.48, 11.42], "Ti100": [7.25, 0.69, 4.36], "Ti101": [10.25, 5.04, 1.25], "Ti102": [8.2, 1.19, 8.06], "Ti103": [8.43, 10.74, 2.06], "Ti104": [5.31, 6.03, 5.0], "Ti105": [1.8, 3.7, 3.04], "Na106": [1.29, 9.57, 8.57]}}, "gap_in_hse06_ev": 5.0, "gap_in_r2scan_ev": 3.65, "levels": [{"charges": "+1/0", "above_valence_edge_in_hse06_ev": 4.16, "below_conduction_edge_in_hse06_ev": 0.84, "above_valence_edge_in_r2scan_ev": 3.46, "notes_on_hse06": ["Here the spin changes on the atoms beside the Na, and hardly on the Na itself."]}], "vertical_levels": [{"from_charge": "0", "to_charge": "+1", "above_valence_edge_in_hse06_ev": 3.02, "below_conduction_edge_in_hse06_ev": 1.98}], "states_in_hse06": [{"charge": "+1", "unpaired_electrons": 0, "lowest_of_the_charges_tried_at_fermi_levels": "below 4.16 eV", "formation_energy_in_r2scan_ev": -3.56, "correction_included_in_hse06_ev": 0.19, "bonds_of_the_added_Na": "O at 2.12, O at 2.21, O at 2.25, O at 2.34, O at 2.55 Å", "unpaired_electrons_tried_in_either_method": [0], "starts": {"HSE06": 1, "r²SCAN": 6}, "largest_force_ev_per_angstrom": 0.03, "relaxed_positions_of_atoms_that_moved_over_0.15_angstrom": {"O2": [4.49, 2.4, 7.18], "O12": [8.41, 5.08, 7.44], "O17": [5.12, 7.6, 5.92], "O26": [3.35, 9.46, 5.25], "O28": [7.68, 8.77, 4.61], "O34": [7.4, 1.44, 6.31], "O39": [2.64, 11.04, 11.11], "O40": [9.84, 9.42, 2.23], "O41": [7.11, 6.29, 5.17], "O50": [7.9, 9.68, 0.57], "O54": [3.89, 8.29, 8.02], "O55": [6.31, 9.66, 6.76], "O56": [5.35, 0.58, 4.98], "O61": [4.86, 9.22, 10.74], "Sr64": [5.27, 9.09, 3.56], "Sr67": [8.36, 6.92, 3.08], "Sr69": [2.76, 1.7, 9.37], "Sr78": [8.17, 3.98, 5.26], "Sr81": [4.82, 2.6, 3.67], "Ti87": [4.46, 9.34, 6.66], "Ti92": [7.18, 8.01, 6.13], "Ti96": [5.37, 0.91, 6.89], "Na106": [2.99, 9.86, 9.12]}}, {"charge": "0", "unpaired_electrons": 1, "carriers": "on or beside the defect", "lowest_of_the_charges_tried_at_fermi_levels": "above 4.16 eV", "formation_energy_in_r2scan_ev": -0.1, "bonds_of_the_added_Na": "O at 2.15, O at 2.20, O at 2.29, O at 2.35, O at 2.63 Å", "atoms_with_most_spin": [{"atom": "Ti86", "spin": 0.8, "from_the_added_atom_angstrom": 2.8, "bonds": "O at 1.93, O at 1.95, O at 2.06, O at 2.07, O at 2.08, O at 2.10 Å"}], "unpaired_electrons_tried_in_either_method": [1], "starts": {"HSE06": 1, "r²SCAN": 15}, "largest_force_ev_per_angstrom": 0.048, "relaxed_positions_of_atoms_that_moved_over_0.15_angstrom": {"O26": [3.3, 9.43, 5.3], "O28": [7.66, 8.84, 4.65], "O39": [2.81, 11.0, 11.12], "O45": [2.56, 3.69, 10.95], "O54": [3.87, 8.3, 8.07], "O55": [6.27, 9.68, 6.82], "Sr64": [5.26, 9.14, 3.6], "Sr69": [2.63, 1.64, 9.48], "Ti87": [4.42, 9.33, 6.71], "Na106": [2.8, 9.89, 9.04]}}]}